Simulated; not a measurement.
{"formula": "La2PtAu3Sn4", "space_group": "P-4m2", "property": "Mössbauer parameters", "of": {"nucleus": "119Sn"}, "method": {"name": "r²SCAN", "program": "dft", "known_error": "In our tests its isomer shifts missed 27 measured ones by 0.12 mm/s on average, and its splittings were typically a quarter off, and too large for tin(II)."}, "notes": ["The parameters are for atoms at rest. Velocities are for the γ ray of 23.87 keV. The splitting has the sign of eQVzz, for the excited level's tabulated quadrupole moment Q of −132 mb (Stone, IAEA, INDC(NDS)-0833, 2021). A site's number counts its element's sites in the structure's order.", "The isomer shift is against CaSnO₃ or SnO₂, from the density at the nucleus by a straight line that is fitted to the measured shifts of 27 sites. How well it ranks similar crystals hasn't been tested.", "Spin–orbit coupling is left out, which can move the gradients at and beside Pt, Au and Sn. In our tests it moved some heavy elements' by next to nothing, and Bi's in Bi₂Se₃ by over half."], "values": {"sites": {"Sn1": {"isomer_shift_mm_per_s": 2.09, "quadrupole_splitting_mm_per_s": 0.98, "Vzz_1e21_V_per_m2": -11.9, "asymmetry": 0, "Vzz_axis": "along c"}, "Sn2": {"isomer_shift_mm_per_s": 2.11, "quadrupole_splitting_mm_per_s": 0.98, "Vzz_1e21_V_per_m2": -11.8, "asymmetry": 0, "Vzz_axis": "along c"}, "Sn3": {"isomer_shift_mm_per_s": 1.61, "quadrupole_splitting_mm_per_s": 0.33, "Vzz_1e21_V_per_m2": -3.99, "asymmetry": 0.08, "Vzz_axis": "at right angles to c"}}, "mean_isomer_shift_mm_per_s": 1.86}, "structure": {"cell": {"a": 4.672, "c": 11.058}, "sites": [["La", "2g", 0, 0.5, 0.2306], ["Pt", "1a", 0, 0, 0], ["Au", "1b", 0.5, 0.5, 0], ["Au", "2g", 0, 0.5, 0.6374], ["Sn", "1c", 0.5, 0.5, 0.5], ["Sn", "1d", 0, 0, 0.5], ["Sn", "2g", 0, 0.5, 0.8766]], "relaxed_in": "r²SCAN", "starting_structure": "a calculated one from the Alexandria database"}, "ground_state": {"method": "r²SCAN", "program": "dft", "energy_above_hull_meV_per_atom": 49, "magnetic_order": "none"}, "notes_on_the_results": {"notes": ["By Löwdin's projections, Sn1's valence shell holds 1.55 s and 2.87 p electrons, of which the p orbital along the axis of Vzz holds 1.10 electrons, and the two across it 0.88 each on average; Sn2's valence shell holds 1.56 s and 2.86 p electrons, of which the p orbital along the axis of Vzz holds 1.10 electrons, and the two across it 0.88 each on average; Sn3's valence shell holds 1.43 s and 3.06 p electrons, of which the p orbital along the axis of Vzz holds 1.02 electrons, and the two across it 1.02 each on average. These counts move charge from anions to cations, so they compare only between sites with like neighbours, and to about 0.03 electron. In our tests such counts followed large changes of a gradient, but not always those of about 10%. In a few test crystals an s electron was worth about +3.6 mm/s of shift, and a p electron −0.4."]}, "run_times": {"this_property": ["r²SCAN single point with electric field gradients, 2 runs (10 atoms): 18 s (768 k-points) and 32 s (1,620 k-points) on 16 vCPUs (AMD EPYC).", "r²SCAN single point (10 atoms, 384 k-points): 69 s on 4 vCPUs (Intel Xeon).", "Together these used 18 vCPU-minutes."]}}